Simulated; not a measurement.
{"formula": "Nb3Fe8Ir", "space_group": "R3m", "property": "plasma frequency and Fermi velocity", "method": {"name": "r²SCAN", "program": "The DFT code and BoltzTraP2 26.3.1", "known_error": "In our tests on 28 metals, its plasma frequencies missed the measured ones by 13% in the median and were mostly too high, most of all in the magnets Fe and FeSn, at 1.7 and 2.6 times the measured."}, "notes": ["BoltzTraP2 interpolated the bands from 396 irreducible k-points. The sums over the Fermi surface are at 300 K, without spin–orbit coupling. The plasma frequency is Drude's, unscreened. All electrons are taken to have one mean free path λ, which isn't calculated. Correlations that make electrons heavier are left out.", "These are the figures of the magnetic order that is given, and can change much with that order.", "The remaining notes are on the crystal's structure and ground state.", "r²SCAN puts the magnetic metals Cr, Fe and Co too low in energy beside many of their compounds, so one that has been made can seem unstable, most of all where that element is among its competing phases.", "r²SCAN can give a metal moments that are too large, or that the real one lacks, and can choose the wrong order."], "values": {"plasma_frequency_eV": 2.28, "rms_fermi_velocity_1e5_m_per_s": 1.69, "resistivity_times_mean_free_path_1e-16_ohm_m2": 17.8, "lowest_plasma_frequency_eV": 2.13, "highest_plasma_frequency_eV": 2.35, "resistivity_times_mean_free_path_along_best_axis_1e-16_ohm_m2": 16.7, "resistivity_times_mean_free_path_along_worst_axis_1e-16_ohm_m2": 20.8, "spin_polarisation_of_current_percent": 31}, "structure": {"cell": {"a": 4.824, "c": 23.741}, "sites": [["Nb", "3a", 0, 0, 0], ["Nb", "3a", 0, 0, 0.128], ["Nb", "3a", 0, 0, 0.5092], ["Fe", "3a", 0, 0, 0.3164], ["Fe", "3a", 0, 0, 0.8161], ["Fe", "9b", 0.166, 0.834, 0.3997], ["Fe", "9b", 0.1671, 0.8329, 0.8999], ["Ir", "3a", 0, 0, 0.6306]], "relaxed_in": "r²SCAN", "starting_structure": "a calculated one from the Open Quantum Materials Database"}, "ground_state": {"method": "r²SCAN", "program": "dft", "energy_above_hull_meV_per_atom": 83, "magnetic_order": "ferrimagnetic"}, "notes_on_the_results": {"notes": ["The plasma frequency is 2.35 eV in the ab plane and 2.13 along c, with a root mean square of 2.28.", "The resistivity times λ is 16.7 × 10⁻¹⁶ Ω m² in the ab plane and 20.8 along c, with a harmonic mean of 17.8.", "The mean plasma frequency is 1.84 eV for the majority spin and 1.34 eV for the minority spin, which add in squares. In these sums the two spins have 0.48 and 0.45 states per eV and atom, with root-mean-square velocities of 1.89 and 1.44 × 10⁵ m/s. With one relaxation time, the current's spin polarisation is 31%, in favour of the majority spin."]}, "run_times": {"this_property": ["r²SCAN single point with band energies, 6 runs (12 atoms, 784 k-points, spin-polarised): from 38 s (bands at 58 k-points) to 1.8 min (bands at 320 k-points) on 16 vCPUs (AMD EPYC), summing to 6.3 min.", "BoltzTraP2, band interpolation and Boltzmann transport, 3 runs (12 atoms): from 6 s (17 bands, 58 irreducible k-points) to 6 s (18 bands, 396 irreducible k-points) on 4 vCPUs (AMD EPYC), summing to 18 s.", "Together these used 1.7 vCPU-hours."]}}